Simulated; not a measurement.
{"conductor": "TiSi2 (C49)", "space_group": "Cmcm (63)", "shape": "a free-standing wire along [001]", "atoms_in_the_bare_cut's_repeat": "Ti10Si20", "nominal_diameter_nm_at_r²SCAN's_lattice": 1.23, "series": ["The wires of TiSi2 (C49) along [001]", "Conductors' bare wires of about 1.25 nm in diameter"], "about": "The ballistic conductance counts the channels that are open along the current, with the atoms at rest. It's the most that this perfect periodic structure could pass, with ideal contacts, and isn't a resistivity: a real line conducts far less once it's longer than a mean free path, and roughness can scatter its surface's states most.", "method": "Plane-wave PAW DFT in VASP, in r²SCAN, PBEsol and RPBE, at 450 eV, with the datasets Si and Ti_pv, about 11 Å of vacuum and no dipole correction. The structure is r²SCAN's, and in PBEsol and RPBE it's scaled evenly to that method's own bulk volume, without being relaxed again. The self-consistent run, which gives the work function, has a Gaussian smearing of 0.06 eV, and k-points that span 60 Å or more. In its fixed potential we took the bands and their slopes at 54 k-points in r²SCAN, on a mesh that is 3 times as fine near the Fermi level. Our own script then continued each level linearly across its cell of that mesh, found the chemical potential at 300 K, and averaged the number of open channels over the electrons' energies. The bulk's values are calculated likewise, along the same direction. The nominal diameter and cross-section are those of a cylinder that holds the conductor's atoms at the bulk's mean volume for an atom. The excess energy is at 0 K, over as much of the bulk crystal as its atoms make. 1 fΩ m² is 10⁻¹⁵ Ω m², and one quantum is 77.5 µS.", "structure_found_by": "Of the round cuts of about this diameter through the crystal, we took the one that breaks the fewest bonds for its girth and keeps near the formula, by a count of bonds and not by DFT. It keeps r²SCAN's bulk lattice along its axis, in the shortest repeat. PBEsol relaxed all its atoms, both as cut and from a shaken start with no symmetry. The shaken one ended no lower, to within 9 meV, so r²SCAN then relaxed the other. Longer repeats and other packings weren't searched, so it needn't be the lowest form, and a real wire might reconstruct or break up. r²SCAN's relaxation has 0.1 eV of smearing, and k-points that span 80 Å or more. With those it also tried a start with parallel moments and one with mixed signs. No moment of 0.1 μB stayed that lowers the cell by 3 meV, so the final runs start with no spin. r²SCAN was also searched again with its final run's settings, from parallel and mixed moments, and the lowest settled state is taken if it's over 3 meV lower, in that method alone and with no further relaxation.", "tests": "Our sums gave free electrons' exact conductance within 1% in one, two and three dimensions, but they can miscount at a node or a small gap, usually upwards, unless the mesh there is very fine. Several metals' bulk conductances are within about 1% of those that a second code, our DFT code, gave by another method, and CoSi's and CuAl2's within 3%. A finer mesh moved most tested bulks' by at most about 1%. In six wires, of Cu, Ru, Mo, NiAl, CoSi and NbAs, a cutoff of 600 eV, 5 Å more vacuum or denser k-points in the self-consistent run moved r²SCAN's conductance by at most 1.3%, its excess energy by 0.2% and its work function by 0.09 eV (2%). Two other settings matter more. ", "lab_check": "The conductance hasn't been checked against measurements. The work functions missed our check, on 24 clean faces of ten elements, in films of 1.5 nm or more, against Derry, Kern and Worth's recommended values (as arXiv:1902.07811 quotes them). On average r²SCAN's were 0.28 eV (5.9%) off, PBEsol's 0.20 eV (4.2%) and RPBE's 0.41 eV (8.7%), mostly too low, where our mark was 5%. Their changes between faces were 38 to 43% off, against a mark of 35%, though about 89% had the right sign.", "doubts": ["Some of these results are doubtful; see the notes after them."], "results": {"r²SCAN": {"ballistic_conductance_along": {"[001]": {"in_quanta_of_2e2_over_h": 4.11, "per_area_of_the_cross_section_per_fOhm_m2": 0.267, "the_bulk's_per_fOhm_m2": 0.375, "over_the_bulk's": 0.713, "quanta_with_the_chemical_potential_shifted_by_eV": {"-0.2": 3.89, "-0.1": 4.2, "+0.1": 6.64, "+0.2": 5.87}, "conductivity_over_the_bulk's_if_all_states_had_one_lifetime": 0.447}}, "density_of_states_at_the_chemical_potential_per_eV_and_atom_of_the_conductor": 0.364, "the_bulk's_density_of_states": 0.249, "work_function_eV": 3.94, "excess_energy_eV_per_atom": 0.55, "excess_energy_per_nominal_surface_J_m2": 1.91}, "PBEsol": {"lengths_scaled_by": 0.994, "ballistic_conductance_along": {"[001]": {"in_quanta_of_2e2_over_h": 5.22, "per_area_of_the_cross_section_per_fOhm_m2": 0.343, "the_bulk's_per_fOhm_m2": 0.383, "over_the_bulk's": 0.895, "quanta_with_the_chemical_potential_shifted_by_eV": {"-0.2": 4.68, "-0.1": 4.39, "+0.1": 6.72, "+0.2": 6.72}, "conductivity_over_the_bulk's_if_all_states_had_one_lifetime": 0.533}}, "density_of_states_at_the_chemical_potential_per_eV_and_atom_of_the_conductor": 0.508, "the_bulk's_density_of_states": 0.263, "work_function_eV": 3.97, "excess_energy_eV_per_atom": 0.602, "excess_energy_per_nominal_surface_J_m2": 2.12}, "RPBE": {"lengths_scaled_by": 1.0098, "ballistic_conductance_along": {"[001]": {"in_quanta_of_2e2_over_h": 4.78, "per_area_of_the_cross_section_per_fOhm_m2": 0.304, "the_bulk's_per_fOhm_m2": 0.366, "over_the_bulk's": 0.832, "quanta_with_the_chemical_potential_shifted_by_eV": {"-0.2": 4.48, "-0.1": 4.26, "+0.1": 6.81, "+0.2": 6.16}, "conductivity_over_the_bulk's_if_all_states_had_one_lifetime": 0.491}}, "density_of_states_at_the_chemical_potential_per_eV_and_atom_of_the_conductor": 0.478, "the_bulk's_density_of_states": 0.27, "work_function_eV": 3.82, "excess_energy_eV_per_atom": 0.477, "excess_energy_per_nominal_surface_J_m2": 1.63}}, "agreement_on_the_conductance_per_area": {"[001]": {"range_across_methods_as_percent_of_their_mean": 25, "it_is": "below the bulk's in every method"}}, "inside_the_wire": {"about": "In r²SCAN. The shares of the conductance along [001] weigh each state by its projections on the atoms' spheres, which favour d orbitals.", "a_bond_joins_atoms_of_the_ideal_cut_within_A": 3.1, "percent_of_the_bulk's_bonds_lost": 18, "mean_change_in_a_bond's_length_percent": -0.7, "widest_distance_across_between_nuclei_A": 11.6, "percent_of_atoms_that_lost_a_bond": 67, "percent_of_the_conductance_on_those": 78}, "structure_in_r²SCAN": {"repeat_A": [[3.5662, 0.0, 0.0]], "currents'_directions": {"[001]": [1.0, 0.0, 0.0]}, "atoms_A": [["Si", 0.892, 5.7, 8.729], ["Si", 2.675, 5.7, 11.373], ["Ti", 0.892, 3.959, 10.774], ["Si", 2.675, 3.96, 8.796], ["Ti", 0.892, 7.441, 10.774], ["Si", 2.675, 7.44, 8.796], ["Si", 0.892, 5.7, 13.031], ["Ti", 2.675, 5.7, 6.742], ["Si", 0.892, 2.144, 8.727], ["Si", 2.675, 2.161, 11.398], ["Ti", 2.675, 3.912, 13.421], ["Si", 0.892, 9.256, 8.727], ["Si", 0.892, 3.909, 6.035], ["Si", 2.675, 9.239, 11.398], ["Ti", 2.675, 7.488, 13.421], ["Si", 0.892, 7.491, 6.035], ["Si", 0.892, 1.993, 12.912], ["Ti", 2.675, 2.32, 6.845], ["Si", 0.892, 9.407, 12.912], ["Ti", 2.675, 9.08, 6.845], ["Ti", 0.892, 0.576, 10.636], ["Si", 2.675, 0.467, 8.717], ["Si", 2.675, 3.822, 4.531], ["Si", 2.675, 5.7, 15.281], ["Ti", 0.892, 10.824, 10.637], ["Si", 2.675, 7.578, 4.531], ["Si", 2.675, 10.933, 8.718], ["Si", 0.892, 4.163, 15.618], ["Ti", 0.892, 5.7, 4.201], ["Si", 0.892, 7.237, 15.618]]}, "notes_on_the_results": {"doubts": ["In r²SCAN the conductance changes by over half within 0.1 eV of the chemical potential, so a small error in the levels would move it much."]}, "run_times": ["r²SCAN relaxation of a bulk crystal, in VASP, 2 runs (6 atoms): 96 to 441 s each on 16 vCPUs (AMD EPYC, Intel Xeon).", "r²SCAN bands of a bulk crystal, in VASP (6 atoms): 3,177 s on 32 vCPUs (Intel Xeon).", "PBEsol relaxation of a bulk crystal, in VASP, 2 runs (6 atoms): 54 to 194 s each on 16 vCPUs (AMD EPYC, Intel Xeon).", "PBEsol bands of a bulk crystal, in VASP (6 atoms): 1,319 s on 32 vCPUs (Intel Xeon).", "RPBE relaxation of a bulk crystal, in VASP, 2 runs (6 atoms): 70 to 260 s each on 16 vCPUs (AMD EPYC, Intel Xeon).", "RPBE bands of a bulk crystal, in VASP (6 atoms): 2,417 s on 32 vCPUs (AMD EPYC).", "PBEsol relaxation of a wire, in VASP, 2 runs (30 atoms): 426 to 551 s each on 32 vCPUs (AMD EPYC, Intel Xeon).", "r²SCAN relaxation of a wire, in VASP (30 atoms): 2,000 s on 32 vCPUs (Intel Xeon).", "r²SCAN single point of a wire, in VASP, 4 runs (30 atoms): 1,116 to 2,529 s each on 32 vCPUs (AMD EPYC, Intel Xeon).", "r²SCAN bands of a wire, in VASP (30 atoms): 1,587 s on 32 vCPUs (Intel Xeon).", "r²SCAN single point of a bulk crystal, in VASP (6 atoms): 249 s on 16 vCPUs (AMD EPYC).", "PBEsol bands of a wire, in VASP (30 atoms): 967 s on 32 vCPUs (Intel Xeon).", "PBEsol single point of a bulk crystal, in VASP (6 atoms): 103 s on 16 vCPUs (AMD EPYC).", "RPBE bands of a wire, in VASP (30 atoms): 952 s on 32 vCPUs (AMD EPYC).", "RPBE single point of a bulk crystal, in VASP (6 atoms): 110 s on 16 vCPUs (Intel Xeon)."]}